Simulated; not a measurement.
{"material": "amorphous SiO₂/largely crystalline HfO₂ with an oxide layer of 50% Pr and 50% Ti, at 3.6×10¹⁴ cations/cm²", "family": "thinner and thicker dipole layers between amorphous silica and largely crystalline hafnia", "design": {"dopant": "Pr", "codopant": "Ti", "share": 50, "cations": 4}, "added_cations_1e14_per_cm2": {"Pr": 1.81, "Ti": 1.81}, "method": "Learned potentials made this structure. NEP89 quenched the two films, and PET-MAD relaxed them, and then, with every mass set to 25 u, melted the middle of the stack at 5000 K, held it at 3200 K for 4.5 ps, cooled it to 1400 K in 9 ps and then to 100 K, and relaxed it. r²SCAN in our DFT code at 500 eV (PAW, Γ point, dipole correction) then relaxed it for up to 12 steps, towards 0.12 eV/Å. Atoms tagged 0 stayed where the potentials put them, and those tagged 2 moved as one body. The undoped stacks' and crystalline oxides' values were calculated beforehand in our DFT code, with the same PAW files. A threshold shift is the vacuum step of a blank, which is the same stack with a layer of HfO₂, less this stack's. The learned potential is poor for open 4f shells, so it melted La in place of Pr, and only the DFT relaxation tells the two apart. There Pr is trivalent, with its 4f electrons held in the core, so their levels are left out of the gap. The blank's layer has as many cations as this one. What HSE06 adds to the blank is taken from a blank with eight. No cell was tested for whether bonds still join the silica to the hafnia.", "check_against_measurements": "At this dose the method failed its check. With La, Al and Y, mean shifts from the blank were 0.165 V off, where predicting no shift gives 0.166, though the three came out in the measured order. From the stack with no layer, which wasn't the check's zero, they were 0.05 V off. The measured values were interpolated or scaled from other doses, and the other elements and quantities are unchecked at this one. No measured shift was compared for Pr. Measured with Ti alone, in other stacks: about +0.25 V for 1 nm of its oxide (Maeng et al., Applied Physics Letters 96, 082905, 2010).", "limits": "There is no silicon channel, gate metal or fixed charge, and the layer was put at the interface by hand. The potentials have no explicit long-range electrostatics. PET-MAD's energies favour large dipoles more than r²SCAN's do, so it probably exaggerates differences between layers. The slab's free faces can set its gap. The melt's height is fixed by an assumed volume for each oxide, which the added thickness mostly repeats.", "note": "This is one small glass. Its step scatters from glass to glass by 0.6 to 1.2 V, depending on the layer, so only the mean of many is a prediction. A state's shares are as our DFT code divides it among the atoms, and another division would give other shares.", "caution": "Some of these results are doubtful; see the notes after them.", "zero_of_the_shifts": "The blank only adds HfO₂ to HfO₂, which should shift nothing, yet its vacuum step lies 0.21 ± 0.05 V from that of the stack with no layer, for an unknown cause. So the zero of these shifts is unsure by about that much, and those from the blank were mostly more negative than the measured ones.", "threshold_shift_of_all_cells_V": {"mean": -0.266, "standard_error": 0.067, "cells": 128, "mean_from_the_stack_with_no_layer": -0.053}, "r2SCAN": {"vacuum_step_hafnia_less_silica_eV": 0.048, "slab_gap_eV": 3.453, "highest_filled_state_shares": {"Si": 0.0, "O": 0.94, "Hf": 0.06, "Pr": 0.0, "Ti": 0.0}, "lowest_empty_state_shares": {"Si": 0.0, "O": 0.22, "Hf": 0.06, "Pr": 0.0, "Ti": 0.72}, "threshold_shift_V": -0.547, "largest_force_left_eV_per_angstrom": 0.111, "dopants": {"Pr": {"effective_coordination_number": 5.1, "oxygen_bond_angstrom": 2.408, "share_of_its_oxygens_on_Si": 0.55, "share_of_its_oxygens_on_Hf": 0.64}, "Ti": {"effective_coordination_number": 3.98, "oxygen_bond_angstrom": 1.845, "share_of_its_oxygens_on_Si": 0.33, "share_of_its_oxygens_on_Hf": 0.67}}, "Si_O_Si_bridges": 42, "oxygens_on_one_Si": 12, "O_O_bonds": 0}, "structure_from_the_learned_potentials": {"cell_angstrom": [10.5, 10.5, 29.0], "elements": "Si O O Si Si Si Si O O Si Si O Si O O O O O O Si O O Si O O O O Si O Si O Si O O O O O O Si O O O Si O Si O Si Si O Si O Si Si O O Si O O O O O O O Si O Si O O O O O O O O O O Hf O O O O O O Hf Hf O Hf Hf Hf Hf O Hf O O Hf Hf Hf O O O O O O Hf Hf O O O O O O O Hf O O Hf O O O O O Hf O Hf O O O O O O O Hf O Hf O Hf Hf O O O Hf O Hf Hf Pr O O Ti O O Pr O Ti O O", "tags": "11100111110010101000110110011010100010101011100001110010100110110111010111121121121111111211121121112122112111212211122121112212122112112111221111111111111", "positions_angstrom": [[10.315, 10.452, 13.701], [4.195, 3.941, 10.924], [4.881, 6.477, 11.202], [3.596, 3.694, 6.676], [5.059, 10.08, 8.496], [7.441, 4.005, 12.309], [8.884, 6.265, 14.734], [1.825, 9.929, 10.38], [0.543, 9.01, 13.923], [0.035, 7.772, 12.94], [6.963, 6.134, 8.263], [6.933, 4.547, 8.554], [0.32, 9.924, 10.947], [4.485, 0.013, 5.286], [6.728, 8.704, 14.896], [4.47, 0.942, 7.8], [0.966, 3.183, 13.436], [0.477, 1.61, 7.943], [4.698, 9.013, 7.348], [1.615, 8.083, 7.135], [3.837, 5.298, 13.24], [10.488, 5.955, 9.343], [4.222, 6.594, 6.629], [0.047, 4.646, 11.467], [7.437, 3.388, 10.856], [10.227, 4.294, 7.285], [6.672, 10.283, 8.663], [3.21, 0.199, 10.613], [8.851, 3.238, 12.787], [5.058, 1.201, 6.283], [9.693, 4.966, 14.179], [3.952, 9.093, 5.884], [9.9, 10.438, 9.742], [4.401, 7.62, 5.348], [2.312, 8.982, 5.926], [0.42, 6.954, 7.062], [0.116, 2.994, 16.375], [8.428, 6.353, 7.561], [4.161, 2.955, 9.634], [5.656, 6.439, 7.371], [10.366, 8.441, 11.465], [4.059, 3.789, 8.224], [4.195, 0.327, 13.569], [3.174, 1.717, 10.043], [7.019, 3.152, 9.348], [4.502, 2.638, 5.832], [7.608, 0.792, 7.764], [0.862, 3.185, 7.76], [8.03, 2.126, 8.635], [6.474, 6.83, 11.239], [0.238, 0.444, 12.209], [0.996, 5.02, 10.208], [9.959, 5.845, 7.802], [2.048, 3.235, 6.66], [7.27, 5.623, 12.06], [10.395, 0.1, 8.197], [6.954, 6.927, 9.686], [1.39, 3.783, 9.187], [3.802, 5.15, 6.028], [4.364, 9.814, 9.902], [1.157, 6.68, 13.178], [8.996, 0.065, 7.334], [9.671, 6.606, 16.077], [3.766, 5.356, 11.595], [0.916, 9.347, 7.936], [10.27, 4.076, 12.929], [5.644, 2.343, 9.529], [6.728, 8.221, 12.017], [6.688, 1.162, 6.448], [2.346, 5.684, 10.832], [2.917, 7.122, 7.544], [6.47, 3.666, 13.553], [3.72, 7.977, 20.223], [9.353, 2.852, 18.903], [1.028, 7.773, 19.312], [6.856, 0.364, 23.714], [6.443, 7.512, 16.564], [3.759, 9.608, 14.637], [8.786, 6.141, 22.074], [6.858, 3.928, 19.302], [3.533, 1.613, 14.291], [10.05, 4.1, 21.333], [4.78, 6.863, 15.361], [7.7, 10.245, 18.174], [5.739, 2.791, 17.531], [5.043, 7.294, 18.09], [2.758, 7.287, 18.449], [5.618, 5.567, 19.046], [0.248, 2.444, 20.283], [5.384, 5.941, 22.584], [9.167, 7.546, 19.903], [5.798, 2.237, 20.633], [9.56, 9.868, 18.901], [3.696, 9.532, 22.542], [4.981, 9.201, 19.158], [10.436, 6.064, 20.714], [7.722, 7.719, 21.368], [3.993, 0.338, 19.71], [0.552, 9.101, 16.875], [4.491, 3.08, 19.18], [6.768, 4.942, 23.558], [7.199, 5.96, 17.829], [0.488, 7.642, 21.838], [5.616, 9.983, 22.524], [1.852, 2.455, 15.062], [8.136, 8.445, 17.225], [7.53, 2.807, 21.624], [6.224, 6.322, 20.756], [6.619, 1.385, 18.728], [3.566, 5.477, 18.946], [2.108, 2.604, 21.459], [9.966, 5.483, 18.517], [2.86, 0.676, 21.286], [6.182, 8.011, 22.694], [8.682, 10.429, 13.715], [9.934, 7.689, 17.795], [1.538, 3.667, 19.041], [6.501, 0.396, 20.907], [4.742, 4.228, 21.561], [8.846, 0.716, 16.844], [3.629, 6.672, 23.086], [3.017, 4.147, 20.46], [5.292, 1.438, 16.258], [0.345, 0.448, 17.435], [8.664, 9.398, 21.985], [10.008, 0.932, 21.429], [7.649, 3.41, 16.825], [9.021, 2.528, 23.663], [5.163, 4.385, 16.448], [1.957, 5.767, 21.052], [4.576, 1.418, 22.11], [1.046, 4.493, 17.315], [5.8, 9.608, 17.311], [8.298, 1.056, 22.545], [1.679, 6.471, 16.973], [10.321, 9.387, 20.753], [8.422, 4.183, 22.759], [3.298, 9.05, 17.635], [1.107, 0.84, 19.308], [2.225, 1.076, 16.667], [2.579, 7.799, 21.842], [1.575, 9.731, 21.59], [5.397, 5.076, 14.662], [3.916, 0.038, 16.412], [8.587, 2.211, 15.125], [3.448, 0.101, 12.184], [5.798, 0.281, 13.346], [7.069, 9.418, 13.398], [7.282, 6.034, 15.035], [0.27, 0.95, 14.863], [2.547, 7.279, 14.855], [2.418, 4.129, 15.898], [8.372, 4.248, 18.28], [6.841, 8.793, 19.705], [9.058, 7.382, 13.534]]}, "structure_after_r2SCAN": {"cell_angstrom": [10.5, 10.5, 29.0], "elements": "Si O O Si Si Si Si O O Si Si O Si O O O O O O Si O O Si O O O O Si O Si O Si O O O O O O Si O O O Si O Si O Si Si O Si O Si Si O O Si O O O O O O O Si O Si O O O O O O O O O O Hf O O O O O O Hf Hf O Hf Hf Hf Hf O Hf O O Hf Hf Hf O O O O O O Hf Hf O O O O O O O Hf O O Hf O O O O O Hf O Hf O O O O O O O Hf O Hf O Hf Hf O O O Hf O Hf Hf Pr O O Ti O O Pr O Ti O O", "tags": "11100111110010101000110110011010100010101011100001110010100110110111010111121121121111111211121121112122112111212211122121112212122112112111221111111111111", "positions_angstrom": [[10.327, 10.61, 13.69], [4.262, 4.0, 10.914], [4.903, 6.554, 11.191], [3.596, 3.694, 6.676], [5.059, 10.08, 8.496], [7.492, 4.066, 12.335], [8.926, 6.399, 14.762], [1.821, 10.009, 10.335], [0.558, 9.17, 13.949], [0.093, 7.897, 12.988], [6.963, 6.134, 8.263], [6.933, 4.547, 8.554], [0.335, 10.002, 10.947], [4.485, 0.013, 5.286], [6.792, 8.832, 14.865], [4.47, 0.942, 7.8], [1.051, 3.386, 13.469], [0.477, 1.61, 7.943], [4.698, 9.013, 7.348], [1.615, 8.083, 7.135], [3.914, 5.343, 13.234], [10.516, 5.972, 9.328], [4.222, 6.594, 6.629], [0.066, 4.749, 11.464], [7.429, 3.403, 10.893], [10.227, 4.294, 7.285], [6.672, 10.283, 8.663], [3.212, 0.244, 10.617], [8.929, 3.313, 12.774], [5.058, 1.201, 6.283], [9.67, 5.068, 14.183], [3.952, 9.093, 5.884], [9.888, 10.459, 9.738], [4.401, 7.62, 5.348], [2.312, 8.982, 5.926], [0.42, 6.954, 7.062], [0.193, 3.19, 16.367], [8.428, 6.353, 7.561], [4.191, 2.99, 9.649], [5.656, 6.439, 7.371], [10.422, 8.524, 11.497], [4.059, 3.789, 8.224], [4.186, 0.384, 13.553], [3.198, 1.768, 10.072], [7.036, 3.161, 9.372], [4.502, 2.638, 5.832], [7.608, 0.792, 7.764], [0.862, 3.185, 7.76], [8.03, 2.126, 8.635], [6.501, 6.888, 11.232], [0.257, 0.55, 12.182], [1.029, 5.047, 10.198], [9.959, 5.845, 7.802], [2.048, 3.235, 6.66], [7.292, 5.676, 12.049], [10.395, 0.1, 8.197], [6.966, 6.947, 9.671], [1.39, 3.783, 9.187], [3.802, 5.15, 6.028], [4.362, 9.85, 9.908], [1.222, 6.819, 13.247], [8.996, 0.065, 7.334], [9.728, 6.736, 16.099], [3.813, 5.407, 11.598], [0.916, 9.347, 7.936], [10.314, 4.203, 12.936], [5.66, 2.351, 9.531], [6.784, 8.282, 11.999], [6.688, 1.162, 6.448], [2.385, 5.7, 10.823], [2.917, 7.122, 7.544], [6.591, 3.773, 13.648], [3.773, 8.194, 20.24], [9.473, 3.074, 18.917], [1.076, 7.944, 19.331], [6.943, 0.591, 23.754], [6.494, 7.679, 16.587], [3.779, 9.703, 14.667], [8.873, 6.368, 22.114], [6.98, 4.141, 19.346], [3.562, 1.685, 14.281], [10.137, 4.327, 21.373], [4.839, 7.022, 15.336], [7.759, 10.434, 18.185], [5.813, 2.992, 17.562], [5.106, 7.478, 18.107], [2.812, 7.476, 18.48], [5.704, 5.757, 19.088], [0.339, 2.67, 20.332], [5.471, 6.168, 22.624], [9.226, 7.748, 19.935], [5.897, 2.464, 20.676], [9.6, 10.068, 18.948], [3.784, 9.759, 22.582], [5.037, 9.399, 19.17], [10.519, 6.293, 20.76], [7.81, 7.946, 21.408], [4.078, 0.55, 19.749], [0.588, 9.251, 16.928], [4.609, 3.342, 19.221], [6.855, 5.169, 23.598], [7.296, 6.175, 17.871], [0.575, 7.869, 21.878], [5.703, 10.21, 22.564], [1.916, 2.598, 15.081], [8.181, 8.635, 17.229], [7.617, 3.034, 21.664], [6.306, 6.544, 20.786], [6.686, 1.577, 18.745], [3.646, 5.699, 19.008], [2.195, 2.831, 21.499], [10.076, 5.685, 18.541], [2.947, 0.903, 21.327], [6.269, 8.238, 22.734], [8.694, 10.585, 13.713], [9.95, 7.843, 17.831], [1.645, 3.854, 19.08], [6.588, 0.623, 20.947], [4.829, 4.455, 21.601], [8.926, 0.898, 16.868], [3.717, 6.899, 23.126], [3.107, 4.381, 20.518], [5.269, 1.664, 16.311], [0.394, 0.599, 17.496], [8.752, 9.625, 22.025], [10.096, 1.159, 21.469], [7.724, 3.586, 16.858], [9.108, 2.755, 23.704], [5.271, 4.629, 16.524], [2.044, 5.994, 21.092], [4.664, 1.645, 22.15], [1.159, 4.648, 17.343], [5.85, 9.801, 17.306], [8.385, 1.284, 22.585], [1.802, 6.617, 16.969], [10.41, 9.622, 20.798], [8.509, 4.41, 22.799], [3.344, 9.232, 17.648], [1.162, 1.029, 19.357], [2.242, 1.197, 16.663], [2.667, 8.026, 21.882], [1.662, 9.958, 21.63], [5.454, 5.227, 14.696], [3.963, 0.208, 16.42], [8.706, 2.432, 15.152], [3.399, 0.114, 12.197], [5.779, 0.325, 13.284], [7.109, 9.527, 13.358], [7.33, 6.186, 15.07], [0.299, 1.139, 14.818], [2.601, 7.524, 14.916], [2.56, 4.196, 15.992], [8.462, 4.452, 18.298], [6.888, 9.016, 19.734], [9.112, 7.5, 13.556]]}, "notes_on_the_results": {"known_limit": "Where our DFT code holds a lanthanide's 4f shell in the core, it uses pslibrary's PAW files with an added f projector. That projector was set by agreement with VASP, so a repeat in VASP isn't wholly independent. "}, "run_times": ["melt and quench of 2 cells with the learned potential PET-MAD, 64 runs (155 atoms): 2,982 to 7,378 s each on 4 vCPUs (AMD EPYC, Intel Xeon).", "r²SCAN relaxation in our DFT code, 128 runs (155 atoms): 131 to 1,157 s each on 16 vCPUs (AMD EPYC, Intel Xeon).", "HSE06 single point in our DFT code, 4 runs (155 atoms): 582 to 663 s each on 16 vCPUs (AMD EPYC)."]}